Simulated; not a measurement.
{"formula": "MgZnIn2F6", "space_group": "Fm-3m", "property": "dielectric response", "method": {"name": "r²SCAN perturbation theory, at 0 K", "program": "dft", "known_error": "In our tests against measurements, in r²SCAN, electronic permittivities of main-group and closed-shell compounds were typically 4% too high (65 crystals)."}, "notes": ["The indices and the reflectance, at normal incidence, hold well below the gap and above the vibrations, and the polarisability is by Clausius and Mossotti's relation.", "Tensors have x along a and y in the plane of a and b, and a Born tensor is that of the atom at its site's listed position, with a row for each direction of the field.", "The listed frequencies are harmonic, at Γ and transverse, with each degenerate set given once. Stability away from Γ wasn't calculated.", "The remaining notes are on the crystal's structure and ground state.", "The gap of a halide in r²SCAN is typically 25 to 35% too narrow, by our tests."], "structure": {"cell": {"a": 8.188}, "sites": [["Mg", "4a", 0, 0, 0], ["Zn", "4b", 0.5, 0.5, 0.5], ["In", "8c", 0.25, 0.25, 0.25], ["F", "24e", 0.2475, 0, 0]], "relaxed_in": "r²SCAN", "starting_structure": "a calculated one from the Alexandria database"}, "values": {"static_permittivity": null, "electronic_permittivity": 3.66, "ionic_permittivity": null, "refractive_index": 1.91, "principal_refractive_indices": [1.912, 1.912, 1.912], "birefringence": 0.0, "reflectance_below_the_gap": 0.098, "electronic_polarisability_Å3_per_formula_unit": 15.4, "static_permittivity_tensor": null, "electronic_permittivity_tensor": [[3.66, 0, 0], [0, 3.66, 0], [0, 0, 3.66]], "born_charges_e": [{"site": "Mg", "mean": 2.33}, {"site": "Zn", "mean": 2.44}, {"site": "In", "mean": 2.2}, {"site": "F", "mean": -1.53, "tensor": [[-1.27, 0, 0], [0, -1.66, 0], [0, 0, -1.66]]}], "infrared_active_frequencies_cm-1": [34, 165, 298, 388], "permittivity_that_each_adds": null, "other_optical_frequencies_cm-1": [58, 105, 163, 171, 260, 463], "highest_polar_longitudinal_frequency_cm-1": 449}, "ground_state": {"method": "r²SCAN", "program": "dft", "energy_above_hull_meV_per_atom": 83, "magnetic_order": "none"}, "notes_on_the_results": {"notes": ["The static permittivity is too unsure to count as a result. It rests on a polar vibration so soft, at 34 cm⁻¹, that a small error in the forces would change it by more than a fifth. As calculated, the static permittivity would be 150. The polar vibrations' mean frequency, weighted by what each adds and taken over inverse squares, is only roughly 35 cm⁻¹.", "The lowest optical vibration's kinetic energy is 52% F and 42% In, and the highest one's 100% F.", "The structure's symmetry forbids piezoelectricity."]}, "run_times": {"this_property": ["r²SCAN DFPT Γ-point phonons, permittivity and Born charges with their ground state (10 atoms, 4×4×4 k-mesh, further k-points of its own for the field's response): 1.8 min on 4 vCPUs (Intel Xeon)."]}}